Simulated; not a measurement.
{"formula": "MnCu12Zn3", "space_group": "P4/mmm", "property": "orbital make-up of the electronic states", "method": {"name": "r²SCAN, with Löwdin's projections of the states", "program": "our DFT code", "known_error": "In our tests on 61 crystals, our DFT code and VASP agreed within 0.05 eV on a centre and 1 point on a share nine times in ten, but another choice of orbitals often changes a share by 10 to 60% of itself, and typically moves a centre by 0.1 eV, or by 0.3 for an early metal's d and 0.7 for a metal's p."}, "notes": ["Our DFT code projects the states on free atoms' orbitals, made orthogonal by Löwdin's method, and our own script averages over energy, so counts and shares are approximate.", "A shell's centre is the mean energy of the middle 80% of its filled states, over all its element's atoms, and its marks are the means around their 10% and 90% points. Its count includes its share of the bonds, so a formally empty shell has one too.", "In our tests against measurement (in arXiv:1505.05245 and arXiv:2007.11150), r²SCAN put the d states of Zn and Cd 1.6 to 3.2 eV too high.", "Energies are from the Fermi level, and states are counted down to −12 eV, or −17 for Zn 3d. A shell may have gaps between its marks, so its centre is a mean and needn't be a level. Weight in a distant band can pull a mark far out, and the centre too.", "Densities of states are of both spins, and are converged to about 5%, except beside narrow peaks and in dips. Those at the Fermi level are averaged over about 0.1 eV, so beside a steep edge they take in its tail.", "The remaining notes are on the crystal's structure and ground state.", "r²SCAN can give a metal moments that are too large, or that the real one lacks, and can choose the wrong order."], "caution": "Some of these results are doubtful; see the notes after them.", "values": {"filled_shells": {"Mn 3d": {"electrons_per_atom": 5.6, "centre_eV": -3.44, "lower_mark_eV": -5.2, "upper_mark_eV": -1.6}, "Cu 3d": {"electrons_per_atom": 9.8, "centre_eV": -3.25, "lower_mark_eV": -4.6, "upper_mark_eV": -2.2}, "Zn 3d": {"electrons_per_atom": 10.0, "centre_eV": -7.74, "lower_mark_eV": -7.9, "upper_mark_eV": -7.0}}, "states_at_the_fermi_level_per_eV_per_atom": 0.3, "mean_states_per_eV_per_atom_in_ranges_from_the_fermi_level": {"−1.5 to 0 eV": 0.3, "−0.3 to 0 eV": 0.29, "0 to 0.3 eV": 0.31, "0 to 1.5 eV": 0.32}, "shares_at_the_fermi_level_percent": {"Cu 3d": 23, "Mn 3d": 8, "the rest": 69}, "states_at_the_fermi_level_per_eV_per_atom_of_its_element": {"Mn 3d": 0.36, "Cu 3d": 0.091, "Zn 3d": 0.006}}, "structure": {"cell": {"a": 3.644, "c": 14.483}, "sites": [["Mn", "1a", 0, 0, 0], ["Cu", "1c", 0.5, 0.5, 0], ["Cu", "1d", 0.5, 0.5, 0.5], ["Cu", "2h", 0.5, 0.5, 0.2519], ["Cu", "4i", 0, 0.5, 0.1273], ["Cu", "4i", 0, 0.5, 0.3758], ["Zn", "1b", 0, 0, 0.5], ["Zn", "2g", 0, 0, 0.2517]], "relaxed_in": "r²SCAN", "starting_structure": "a calculated one from the Alexandria database"}, "ground_state": {"method": "r²SCAN", "program": "our DFT code", "energy_above_hull_meV_per_atom": 12, "magnetic_order": "antiferromagnetic"}, "notes_on_the_results": {"notes": ["Within 1.5 eV of the Fermi level the density of states, per eV and atom and averaged over about 0.1 eV, is highest (0.38) at the lower end of that range. Within 1.5 eV of the Fermi level it is lowest (0.23) at −1.05 eV.", "The rest of the states lies in shells that aren't named, such as most elements' outer s, or in no orbital, as between the atoms. At the Fermi level it is so large that the named shells are a poor description. Most metals' empty p shells aren't projected on, so their neighbours' counts and shares take in part of that weight.", "The remaining notes are on the crystal's structure and ground state.", "A non-collinear magnetic order, of which none was calculated, is likely to be lower."]}, "run_times": {"this_property": ["Our DFT code, r²SCAN single point with density of states (64 atoms, 90 k-points, 450-point k-mesh for the density of states, spin-polarised): 12 min on 16 vCPUs (AMD EPYC)."]}}